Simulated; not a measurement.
{"formula": "Sr2CoAuN", "space_group": "P4/mmm", "property": "orbital make-up of the electronic states", "method": {"name": "r²SCAN, with Löwdin's projections of the states", "program": "our DFT code", "known_error": "In our tests on 61 crystals, our DFT code and VASP agreed within 0.05 eV on a centre and 1 point on a share nine times in ten, but another choice of orbitals often changes a share by 10 to 60% of itself, and typically moves a centre by 0.1 eV, or by 0.3 for an early metal's d and 0.7 for a metal's p."}, "notes": ["Our DFT code projects the states on free atoms' orbitals, made orthogonal by Löwdin's method, and our own script averages over energy, so counts and shares are approximate.", "A shell's centre is the mean energy of the middle 80% of its filled states, over all its element's atoms, and its marks are the means around their 10% and 90% points. Its count includes its share of the bonds, so a formally empty shell has one too.", "What a shell has below the lowest energy that is counted, as in the 2s bands of N, O and F, is left out, so its count can be short.", "Energies are from the Fermi level, and states are counted down to −12 eV. A shell may have gaps between its marks, so its centre is a mean and needn't be a level. Weight in a distant band can pull a mark far out, and the centre too.", "Densities of states are of both spins, and are converged to about 5%, except beside narrow peaks and in dips. Those at the Fermi level are averaged over about 0.1 eV, so beside a steep edge they take in its tail.", "The rest of the states lies in shells that aren't named, such as most elements' outer s, or in no orbital, as between the atoms. Most metals' empty p shells aren't projected on, so their neighbours' counts and shares take in part of that weight.", "The empty d shell of Sr is projected on for the shares, and not for the counts.", "The d shell of Sr is wide enough to take in part of the neighbours' states, so its weight at the Fermi level can be too high.", "These states are calculated without spin–orbit coupling, which would split Au 5d.", "The remaining notes are on the crystal's structure and ground state.", "r²SCAN can give a metal moments that are too large, or that the real one lacks, and can choose the wrong order."], "structure": {"cell": {"a": 5.404, "c": 3.571}, "sites": [["Sr", "2e", 0, 0.5, 0.5], ["Co", "1a", 0, 0, 0], ["Au", "1c", 0.5, 0.5, 0], ["N", "1b", 0, 0, 0.5]], "relaxed_in": "r²SCAN", "starting_structure": "a calculated one from the Open Quantum Materials Database"}, "values": {"filled_shells": {"Co 3d": {"electrons_per_atom": 7.7, "centre_eV": -2.3, "lower_mark_eV": -5.0, "upper_mark_eV": -0.9}, "Au 5d": {"electrons_per_atom": 9.9, "centre_eV": -4.79, "lower_mark_eV": -5.1, "upper_mark_eV": -4.4}, "N 2p": {"electrons_per_atom": 4.5, "centre_eV": -4.12, "lower_mark_eV": -6.1, "upper_mark_eV": -2.0}}, "states_at_the_fermi_level_per_eV_per_atom": 0.43, "mean_states_per_eV_per_atom_in_ranges_from_the_fermi_level": {"−1.5 to 0 eV": 0.42, "−0.3 to 0 eV": 0.46, "0 to 0.3 eV": 0.42, "0 to 1.5 eV": 0.66}, "shares_at_the_fermi_level_percent": {"Sr 4d": 49, "Co 3d": 23, "N 2p": 4, "Au 5d": 2, "the rest": 23}, "states_at_the_fermi_level_per_eV_per_atom_of_its_element": {"Sr 4d": 0.53, "Co 3d": 0.49, "Au 5d": 0.034, "N 2p": 0.079}}, "ground_state": {"method": "r²SCAN", "program": "our DFT code", "energy_above_hull_meV_per_atom": 35, "magnetic_order": "antiferromagnetic"}, "notes_on_the_results": {"notes": ["Within 1.5 eV of the Fermi level the density of states, per eV and atom and averaged over about 0.1 eV, is highest (1.34) at −1.05 eV. It stays above half of that from −1.13 to −0.93 eV. Within 1.5 eV of the Fermi level it is lowest (0.051) at −1.30 eV."]}, "run_times": {"this_property": ["Our DFT code, r²SCAN single point with density of states, 2 runs (10 atoms, 245 k-points, 1,296-point k-mesh for the density of states, spin-polarised): 22 to 29 s each on 16 vCPUs (AMD EPYC).", "Of these, the runs added for the analysis of the shells (methods run: r²SCAN) used 7.7 vCPU-minutes.", "Of these, the runs added for the analysis of the Fermi level (methods run: r²SCAN) used 5.9 vCPU-minutes.", "A calculation may also rest on runs that weren't added for it."]}}